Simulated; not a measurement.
{"formula": "Pt9In2Sb", "space_group": "P4/mmm", "property": "orbital make-up of the electronic states", "method": {"name": "r²SCAN, with Löwdin's projections of the states", "program": "our DFT code", "known_error": "In our tests on 61 crystals, our DFT code and VASP agreed within 0.05 eV on a centre and 1 point on a share nine times in ten, but another choice of orbitals often changes a share by 10 to 60% of itself, and typically moves a centre by 0.1 eV, or by 0.3 for an early metal's d and 0.7 for a metal's p."}, "notes": ["Our DFT code projects the states on free atoms' orbitals, made orthogonal by Löwdin's method, and our own script averages over energy, so counts and shares are approximate.", "A shell's centre is the mean energy of the middle 80% of its filled states, over all its element's atoms, and its marks are the means around their 10% and 90% points. Its count includes its share of the bonds, so a formally empty shell has one too.", "Energies are from the Fermi level, and states are counted down to −12 eV, or −17 for In 5s, In 5p, Sb 5s and Sb 5p. A shell may have gaps between its marks, so its centre is a mean and needn't be a level. Weight in a distant band can pull a mark far out, and the centre too.", "Densities of states are of both spins, and are converged to about 5%, except beside narrow peaks and in dips. Those at the Fermi level are averaged over about 0.1 eV, so beside a steep edge they take in its tail.", "The rest of the states lies in shells that aren't named, such as most elements' outer s, or in no orbital, as between the atoms. Most metals' empty p shells aren't projected on, so their neighbours' counts and shares take in part of that weight.", "These states are calculated without spin–orbit coupling, which would split In 5p, Pt 5d and Sb 5p."], "structure": {"cell": {"a": 4.023, "c": 12.075}, "sites": [["Pt", "1a", 0, 0, 0], ["Pt", "2e", 0, 0.5, 0.5], ["Pt", "2g", 0, 0, 0.3331], ["Pt", "4i", 0, 0.5, 0.1673], ["In", "2h", 0.5, 0.5, 0.3369], ["Sb", "1c", 0.5, 0.5, 0]], "relaxed_in": "r²SCAN", "starting_structure": "a calculated one from the Alexandria database"}, "values": {"filled_shells": {"Pt 5d": {"electrons_per_atom": 9.0, "centre_eV": -3.28, "lower_mark_eV": -5.7, "upper_mark_eV": -1.1}, "In 5s": {"electrons_per_atom": 1.2, "centre_eV": -6.36, "lower_mark_eV": -9.1, "upper_mark_eV": -0.7}, "In 5p": {"electrons_per_atom": 2.0, "centre_eV": -4.82, "lower_mark_eV": -7.7, "upper_mark_eV": -1.9}, "Sb 5s": {"electrons_per_atom": 1.7, "centre_eV": -10.2, "lower_mark_eV": -12.5, "upper_mark_eV": -1.5}, "Sb 5p": {"electrons_per_atom": 2.9, "centre_eV": -5.96, "lower_mark_eV": -8.0, "upper_mark_eV": -2.3}}, "states_at_the_fermi_level_per_eV_per_atom": 0.48, "mean_states_per_eV_per_atom_in_ranges_from_the_fermi_level": {"−1.5 to 0 eV": 0.81, "−0.3 to 0 eV": 0.6, "0 to 0.3 eV": 0.36, "0 to 1.5 eV": 0.4}, "shares_at_the_fermi_level_percent": {"Pt 5d": 94, "In 5s": 2, "In 5p": 1, "Sb 5p": 1, "the rest": 2}, "states_at_the_fermi_level_per_eV_per_atom_of_its_element": {"Pt 5d": 0.6, "In 5s": 0.058, "In 5p": 0.033, "Sb 5s": 0.002, "Sb 5p": 0.055}}, "ground_state": {"method": "r²SCAN", "program": "our DFT code", "energy_above_hull_meV_per_atom": 16, "magnetic_order": "none"}, "notes_on_the_results": {"notes": ["Within 1.5 eV of the Fermi level the density of states, per eV and atom and averaged over about 0.1 eV, is highest (1.55) at the lower end of that range. Within 1.5 eV of the Fermi level it is lowest (0.16) at +0.40 eV."]}, "run_times": {"this_property": ["Our DFT code, r²SCAN single point with density of states (12 atoms, 243 k-points, 1,536-point k-mesh for the density of states): 21 s on 16 vCPUs (AMD EPYC)."]}}